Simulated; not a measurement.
{"formula": "Cs2Mg3H8", "space_group": "C2/m", "property": "refractive index and optical absorption", "method": {"name": "r²SCAN by independent particles, moved to HSE06's gap, without excitons, local fields, phonons or spin–orbit coupling", "program": "dft", "known_error": "In our tests on 54 crystals with direct gaps over 1.2 eV, it missed the refractive index measured below the gap by 3% on average, while Abbe numbers were about a quarter too high, and absorption near the edge was often only half the measured."}, "notes": ["The onsets share the error of HSE06's gap. In our tests on 150 semiconductors to which it gave 1 to 4 eV, HSE06 missed the measured gap by 0.3 eV on average, and was up to about 1 eV too narrow in ionic ones.", "The remaining notes are on the crystal's structure and ground state.", "The gap in r²SCAN is typically 20 to 30% too narrow, by our tests."], "values": {"refractive_index_at_long_wavelengths": 1.75, "electronic_permittivity": 3.07, "refractive_index_at_589_nm": 1.8, "refractive_index_at_589_nm_by_polarisation": {"at 9° from c": 1.78, "nearly perpendicular to the bc plane": 1.8, "along b": 1.81}, "birefringence_at_long_wavelengths": 0.024, "birefringence_at_589_nm": 0.029, "abbe_number": 22, "onset_of_direct_absorption_at_1_per_μm_eV": 4.53, "onset_above_band_gap_eV": 0.78, "onset_of_direct_absorption_at_10_per_μm_eV": 4.85, "direct_absorption_at_589_nm_per_μm": 0, "efficiency_of_an_ideal_solar_cell_0.5_μm_thick_by_direct_absorption_percent": 0.0}, "structure": {"cell": {"a": 13.828, "b": 6.298, "c": 5.297, "beta": 108.91}, "sites": [["Cs", "4i", 0.2795, 0, 0.8269], ["Mg", "2a", 0, 0, 0], ["Mg", "4h", 0, 0.2574, 0.5], ["H", "4i", 0.0802, 0, 0.4003], ["H", "4i", 0.4077, 0, 0.4991], ["H", "8j", 0.0743, 0.2088, 0.8704]], "relaxed_in": "r²SCAN", "starting_structure": "a calculated one from the Alexandria database"}, "ground_state": {"method": "r²SCAN", "program": "dft", "energy_above_hull_meV_per_atom": 34, "magnetic_order": "none"}, "notes_on_the_results": {"notes": ["Every transition is moved up by 0.56 eV, which makes the least direct gap 4.07 eV, as in HSE06. The band gap in HSE06 is 3.75 eV, and without phonons nothing is absorbed between the two.", "The transition across r²SCAN's least direct gap, at Γ, is forbidden or nearly so: its Kane energy 2|p|²/m is under 0.01 eV. The first transition at that point whose mean Kane energy is 1 eV or more lies 1.10 eV higher.", "Direct absorption that is under 1 per μm, but can still matter in a thick piece, begins at the least direct gap of 4.07 eV.", "Some polarisation reaches 1 per μm at 4.43 eV, and at 4.72 eV all of them do, a spread of 0.29 eV. The first polarisation lies at 51° from a and the last along b, 90° apart.", "Up to 11 eV, the mean ε₂, smoothed by 0.1 eV, has a peak of 4.4 at 7.5 eV."]}, "run_times": {"this_property": ["HSE06 single point with band energies (13 atoms, 30 k-points, bands at 4 k-points): 14 s on 16 vCPUs (Intel Xeon).", "r²SCAN single point with independent-particle optics (13 atoms, 84 k-points, 42-point k-mesh for the optics, 73 bands, k·p interpolation between the k-points): 67 s on 4 vCPUs (Intel Xeon).", "r²SCAN single point with independent-particle optics (13 atoms, 84 k-points, 1 k-point for the optics, 25 empty bands): 16 s on 4 vCPUs (Intel Xeon).", "Together these used 9.3 vCPU-minutes."]}}